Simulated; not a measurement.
{"material": "amorphous Si₇₈Zr₂₂ oxynitride with 55% N", "nominal_atomic_percent": {"N": 33.59, "O": 27.48, "Si": 30.37, "Zr": 8.56}, "how_its_cells_were_made": "The learned potential PET-MAD-S 1.6 cooled 6 melts of about 101 atoms (starting temperature 3700 to 4400 K) at 81 to 97 K/ps, with its pressure corrected to DFT's, to 45% of their starting temperature, and then to 300 K in a few ps. VASP, in r²SCAN+rVV10 without spin, then relaxed each glass's atoms and volume at 0 K. Springs kept the hot anions from pairing. So fast a quench leaves more disorder than a real glass has, and the composition may really crystallise or unmix.", "cell": "Number 6 of 6. One cell's values scatter about the glass's.", "atoms_in_the_cell": {"N": 34, "O": 27, "Si": 30, "Zr": 9}, "structure": {"method": "A learned potential's quench, last relaxed in r²SCAN+rVV10 by our DFT code.", "cubic_cell_side_angstrom": 10.665, "positions_angstrom": {"N": [[6.87, 0.39, 4.19], [1.56, 0.33, 6.01], [1.89, 8.29, 0.69], [5.98, 2.11, 6.2], [4.98, 5.15, 9.55], [0.27, 5.09, 0.9], [4.2, 0.5, 4.58], [3.12, 7.15, 8.78], [1.92, 1.44, 3.38], [0.03, 2.06, 1.36], [0.07, 8.7, 6.33], [8.73, 7.39, 3.43], [7.46, 7.0, 0.81], [10.15, 5.82, 4.79], [8.29, 9.36, 5.65], [6.4, 4.73, 7.02], [8.75, 9.0, 8.51], [0.37, 6.89, 9.42], [10.32, 4.09, 9.1], [1.84, 9.48, 8.61], [8.4, 6.84, 6.55], [7.56, 1.47, 1.76], [1.46, 7.28, 3.3], [8.69, 1.09, 9.96], [9.6, 0.67, 7.29], [3.65, 4.48, 7.5], [9.13, 4.23, 2.57], [7.93, 5.73, 9.06], [0.37, 10.37, 0.04], [3.03, 2.94, 5.05], [9.81, 8.03, 1.17], [1.0, 4.03, 3.29], [5.61, 8.61, 4.1], [8.42, 3.14, 7.68]], "O": [[5.94, 7.25, 7.77], [3.99, 6.96, 2.18], [5.26, 10.52, 2.16], [4.84, 9.22, 9.72], [5.78, 2.72, 3.55], [3.12, 0.53, 10.4], [5.94, 0.87, 10.39], [5.68, 9.64, 6.47], [0.84, 1.54, 9.32], [6.99, 5.88, 4.57], [4.43, 0.49, 8.19], [3.09, 9.28, 2.95], [2.69, 8.45, 6.27], [7.79, 3.51, 10.35], [0.09, 3.12, 5.79], [8.02, 3.43, 5.1], [1.68, 5.14, 5.76], [2.19, 4.8, 9.74], [9.88, 1.3, 3.81], [5.62, 2.69, 8.61], [7.03, 0.44, 8.06], [3.55, 3.45, 2.31], [7.71, 9.51, 2.01], [5.8, 3.08, 0.82], [5.73, 5.02, 2.26], [4.01, 5.56, 4.94], [0.35, 10.04, 2.58]], "Si": [[6.66, 9.55, 5.18], [8.23, 8.0, 1.95], [5.61, 1.48, 4.67], [1.69, 0.12, 9.71], [4.62, 0.14, 9.85], [5.16, 3.5, 2.23], [1.8, 7.87, 9.57], [2.68, 7.88, 2.19], [6.85, 0.12, 2.44], [10.59, 3.75, 1.85], [7.25, 3.35, 6.48], [5.76, 1.33, 7.69], [8.49, 6.44, 4.82], [0.44, 1.01, 2.71], [7.14, 1.94, 0.19], [9.03, 8.42, 6.88], [7.15, 6.18, 7.54], [0.63, 5.22, 9.93], [3.4, 5.51, 8.95], [0.43, 9.14, 1.18], [3.25, 4.45, 5.87], [2.43, 3.07, 3.41], [4.51, 9.82, 3.46], [8.64, 4.14, 9.02], [0.4, 4.4, 4.89], [8.52, 0.09, 8.51], [10.27, 1.22, 10.58], [2.64, 1.14, 4.95], [5.22, 4.19, 8.15], [1.56, 9.52, 6.89]], "Zr": [[8.28, 2.65, 3.33], [10.39, 6.31, 2.58], [4.54, 8.6, 7.85], [5.3, 6.52, 3.73], [9.01, 7.44, 9.9], [1.32, 7.19, 5.27], [6.54, 5.24, 0.24], [9.91, 10.64, 5.45], [10.44, 2.53, 7.64]]}}, "density": {"method": "The volume that VASP's r²SCAN+rVV10 gave after the learned potential's quench.", "known_error": "It was 4% from the measured density (root mean square) in 45 oxide glasses and dense films.", "g_per_cm3": 3.52}, "thermal_conductivity": {"method": "Calculated by the harmonic theory of Allen and Feldman, in r²SCAN+rVV10 without spin, by our plane-wave PAW DFT code. That relaxed the cell's atoms again at its volume, to 0.003 eV/Å, and found its force constants by perturbation theory, at 500 eV and Γ. They were interpolated to 4×4×4 wavevectors, with the long-ranged forces of the Born charges. A mode's diffusivity sums its couplings to the others by the heat flux, and we gave that sum's delta function a Gaussian's standard deviation of 1.6 meV, which is four spacings of the lower half of the modes. The modes have Bose–Einstein statistics, and the structure is frozen at every temperature. Anharmonicity, the long free paths of sound waves, any electrons' heat and a film's interfaces are left out.", "known_error": "It usually reads low, and it failed its check on films. For about 55 bulk oxide glasses at room temperature, it gave a median 0.8 of the measured value, and 0.65 to 1.1 for eight in ten. About a quarter of those were measured as diffusivities, which we multiplied by our own heat capacities. For 19 oxide and nitride films the median was 0.8 too, but that range was 0.5 to 1.6, and it predicted the changes between one laboratory's films no better than assuming none. In–Zn and In–Ga–Zn oxides read 0.45 to 0.75, and no oxide of Hf or Zr could be checked. Other temperatures are nearly unchecked, and the cold values can be much lower still, as Si₃N₄'s was at 100 K.", "at_300_k_w_per_m_k": 0.976, "along_x_y_and_z_at_300_k_w_per_m_k": [0.976, 1.01, 0.942], "by_temperature_w_per_m_k": {"100 K": 0.413, "150 K": 0.618, "200 K": 0.772, "250 K": 0.888, "300 K": 0.976, "400 K": 1.1, "500 K": 1.17, "600 K": 1.22}}, "dielectric_response": {"method": "Perturbation theory in r²SCAN+rVV10 by our DFT code, on a shifted 2×2×2 mesh, with the ions' part from the harmonic modes at Γ. One soft mode can dominate that part in a cell.", "known_error": "These weren't themselves checked against measurements. In 356 oxide cells both constants were a median 2% above those of a method in VASP, whose static constant erred by about 25% against measured oxides. That one was 1.6 to 1.8 times too high for five of nine films with much La or Zr, and only 0.4 to 0.6 of the four highest measured constants, those of Nb₂O₅, SrTa₂O₆, LaLuO₃ and a bismuth borate.", "electronic_dielectric_constant": 3.98, "static_dielectric_constant": 9.48, "mean_born_charges_e": {"N": -2.53, "O": -2.11, "Si": 3.42, "Zr": 4.49}}, "run_times": ["r²SCAN+rVV10 relaxation, perturbation theory with a field and Allen–Feldman sums in our DFT code (100 atoms): 604 s on 16 vCPUs (AMD EPYC)."]}